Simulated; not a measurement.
{"formula": "AmAu4", "space_group": "I4/mmm", "property": "plasma frequency and Fermi velocity", "method": {"name": "r²SCAN", "program": "The DFT code and BoltzTraP2 26.3.1", "known_error": "In our tests on 28 metals, its plasma frequencies missed the measured ones by 13% in the median and were mostly too high, most of all in the magnets Fe and FeSn, at 1.7 and 2.6 times the measured."}, "notes": ["BoltzTraP2 interpolated the bands from 771 irreducible k-points. The sums over the Fermi surface are at 300 K, without spin–orbit coupling, averaged over magnetic domains. The plasma frequency is Drude's, unscreened. All electrons are taken to have one mean free path λ, which isn't calculated. Correlations that make electrons heavier are left out.", "In reality an actinide's 5f bands are much changed by spin–orbit coupling and by correlation, which are left out, so these figures are only a rough guide wherever those bands reach the Fermi level.", "These are the figures of the magnetic order that is given, and can change much with that order.", "The remaining notes are on the crystal's structure and ground state.", "Nearly all the compounds of Am from which the hull is built are copies of like elements' compounds, so a missing competing phase is likelier than usual.", "A partly filled 5f shell has several states in r²SCAN, and a calculation can end in one that is up to 0.1 eV per atom above the lowest, with another gap and another ranking of the magnetic orders. In our tests, r²SCAN's volumes for metals with moments on americium ran from 4 to 15% too large. In our tests against measurement, r²SCAN bound trivalent americium too weakly, by about 0.8 eV for each Am atom, and tetravalent by 0.4. So it can make americium divalent where it really isn't.", "The ground state's moments on americium are the spins alone, without the orbital moments that spin–orbit coupling brings. In trivalent americium, the usual kind, the orbital moment cancels the spin, so americium may really have no moment.", "DFT can miss strong correlation in the 5f bands of americium, so the real states at the Fermi level may be quite different.", "r²SCAN can give a metal moments that are too large, or that the real one lacks, and can choose the wrong order."], "caution": "The crystal's structure or ground state is in some doubt; see the notes after the results.", "values": {"plasma_frequency_eV": 3.9, "rms_fermi_velocity_1e5_m_per_s": 5.1, "resistivity_times_mean_free_path_1e-16_ohm_m2": 17.5, "lowest_plasma_frequency_eV": 3.63, "highest_plasma_frequency_eV": 4.03, "resistivity_times_mean_free_path_along_best_axis_1e-16_ohm_m2": 16.4, "resistivity_times_mean_free_path_along_worst_axis_1e-16_ohm_m2": 20.1}, "structure": {"cell": {"a": 6.59, "c": 4.884}, "sites": [["Am", "2a", 0, 0, 0], ["Au", "8j", 0.2017, 0.5, 0]], "relaxed_in": "r²SCAN", "starting_structure": "a guess, made by putting other elements into another crystal's structure, with its cell estimated from like compounds, by learned potentials and a fit to DFT's volumes"}, "ground_state": {"method": "r²SCAN", "program": "dft", "energy_above_hull_meV_per_atom": 40, "magnetic_order": "antiferromagnetic"}, "notes_on_the_results": {"notes": ["The plasma frequency is 4.03 eV in the ab plane and 3.63 along c, with a root mean square of 3.90. On their own k-mesh, these sums have 0.48 states per eV and atom at the Fermi level.", "The resistivity times λ is 16.4 × 10⁻¹⁶ Ω m² in the ab plane and 20.1 along c, with a harmonic mean of 17.5.", "The remaining notes are on the crystal's structure and ground state.", "In its magnetic order, a distortion strains the crystal by up to 0.4% and shifts atoms by up to 0.01 Å, which is averaged out in the structure that is given.", "Spin–orbit coupling takes the ground state's density of states at the Fermi level from 0.49 to 0.86 per eV per atom. So large a change may come from a sharp peak, and is then unreliable."]}, "run_times": {"this_property": ["r²SCAN single point with band energies, 6 runs (10 atoms, 432 k-points, spin-polarised): from 59 s (bands at 115 k-points) to 2.5 min (bands at 386 k-points) on 16 vCPUs (Intel Xeon), summing to 9.8 min.", "BoltzTraP2, band interpolation and Boltzmann transport, 3 runs (10 atoms, 22 bands): from 16 s (115 irreducible k-points) to 24 s (771 irreducible k-points) on 4 vCPUs (AMD EPYC), summing to 62 s.", "Together these used 2.7 vCPU-hours."]}}